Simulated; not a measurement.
{"fragment": "CHC(CF3)O", "formula": "C3HOF3", "face": "Cu(111)", "about": "Part of a network of reactions for the thermal atomic layer deposition of Cu on itself. The slab was cut from the crystal at rev-vdW-DF2's lattice (a = 3.608 Å), and is 6.2 Å thick, with its lowest 50% of atoms held. In rev-vdW-DF2's tests of this slab with Cl, CO and an adatom, a finer k-mesh than the energies' moved an energy of adsorption by up to 0.02 eV (1.4%), a wider cell (where the site was the same) by 0.03 eV (2.2%), and more held layers by 0.04 eV (3.0%), where the percentages are of those energies' mean size.", "method": "Plane-wave PAW DFT. rev-vdW-DF2 made the structures and vibrations, from starts that learned potentials proposed, and r²SCAN+rVV10, optB88-vdW and RPBE are single points on those structures. optB88-vdW is close kin to rev-vdW-DF2, so their agreement shows little, and RPBE has no dispersion, so it binds large fragments too weakly. A star marks what is adsorbed. Each fragment is alone in its cell on a clean face, where a film that grows is crowded and rough. Energies are electronic, with no zero-point energy unless they say so. The slab is Cu64, with its lowest 32 atoms held, in a cell of 0.90 nm² by 25 Å, with a dipole correction. Its k-mesh is 2×2 shifted for structures and 4×4 shifted for energies, which are extrapolated from a Gaussian smearing of 0.2 eV. Each energy had a search for lower electronic states. rev-vdW-DF2's also tested for a magnet, and the other methods have spin only where it found one. Free molecules and solids were relaxed in rev-vdW-DF2 too, in cells and meshes of their own, and each method has one cutoff for them and the slab. Atoms count as bonded within 1.22 times the sum of their covalent radii plus 0.1 Å, and hollows of different stacking aren't told apart. Wavenumbers are with the slab held still, so by the reduced mass the stretch of a bond to one of its atoms is too low, by up to about half where that atom is much the lighter.", "search": "The learned potential PET-MAD relaxed 112 starts, which were made by docking it at random sites. It then tried 96 changes to the lowest. Another learned potential relaxed 144 more starts. DFT relaxed 5 of the proposed structures.", "known_errors": ["Against 9 binding energies of H, O and small molecules on Ru, Rh and Ir, derived from measurements, the mean absolute error was 0.33 eV (29% of the mean size) in rev-vdW-DF2, 0.49 (43%) in r²SCAN+rVV10, 0.33 (29%) in optB88-vdW and 0.29 (25%) in RPBE. In rev-vdW-DF2, all of them were too strong. RPBE's error is mostly that of NH₃ and two alkanes, which it binds too weakly or not at all. In rev-vdW-DF2, 7 differences between them of over 0.2 eV (0.61 on average) were 25% off, and 100% had the right sign. So rev-vdW-DF2 missed our pass mark (0.2 eV and 25%, with differences under 50% off and 85% right in sign). Trends between faces are barely tested. No measured case had a halogen, a precursor or a large ligand, or was on Mo or a compound.", "A random 75 early fragments were searched again, about three times as hard and from another seed. In rev-vdW-DF2 that found a state over 0.1 eV lower (3% of a mean formation energy) in 6 of them, by at most 0.8 eV. The larger ones among them had had about 50 to 65 starts on PET-MAD, where later ones have 112."], "formation_energy_eV": {"reaction": "3 CH4(g) + H2O(g) + 3 HF(g) → CHC(CF3)O* + 8 H2(g)", "rev-vdW-DF2": 5.6, "r²SCAN+rVV10": 5.72, "optB88-vdW": 5.45, "RPBE": 7.17, "range": "1.72 eV, 29% of their mean size (0.27 eV without RPBE)", "signs": "agree"}, "in_rev-vdW-DF2": {"bonded": "C to 3 Cu; O to 1 Cu", "bonds_to_the_slab_Å": {"C1–Cu(s)": [2.02, 2.06, 2.32], "O4–Cu(s)": [1.97]}, "own_bonds_Å": {"C1–H2": 1.1, "C1–C3": 1.41, "C3–O4": 1.28, "C3–C5": 1.54, "C5–F6": 1.35, "C5–F7": 1.35, "C5–F8": 1.35}, "bader_charge_e": -0.84, "bader_charges_e": {"C1": -0.44, "H2": 0.05, "C3": 0.77, "O4": -1.1, "C5": 1.75, "F6": -0.62, "F7": -0.62, "F8": -0.63}, "work_function_eV": {"clean": 5.02, "with_it": 5.66}, "d_band_centre_of_the_bonded_atoms_when_clean_eV": -2.44, "largest_move_of_a_slab_atom_Å": 0.09, "wavenumbers_cm-1": "11 24 51 100 129 169 224 288 328 462 491 504 581 674 691 757 788 1079 1087 1113 1160 1314 1391 2962", "poses_and_their_eV_above_it_on_the_structures_mesh": [["C to 3 Cu; O to 1 Cu", 0.0], ["C to 2 Cu; C to 1 Cu; O to 2 Cu", 0.08]], "structure_Å": "C1 0.00 0.00 1.55; H2 0.01 -0.93 2.14; C3 -0.15 1.14 2.36; O4 -0.14 2.37 2.00; C5 -0.38 0.99 3.88; F6 0.56 1.67 4.57; F7 -1.59 1.48 4.22; F8 -0.34 -0.30 4.30; Cu(s) -0.03 -1.74 0.02; Cu(s) -1.35 0.42 0.05; Cu(s) 1.29 0.44 0.05; Cu(s) -0.02 2.73 0.07"}, "run_times": ["a search for a fragment's poses with the learned potential PET-MAD (72 atoms): 670 s on 16 vCPUs (AMD EPYC).", "relaxations with a learned potential, and not DFT (72 atoms): 20 s on one shared H100.", "rev-vdW-DF2 relaxation of a slab, 6 runs (64 to 72 atoms): 33 to 231 s each on 16 vCPUs (AMD EPYC, Intel Xeon).", "rev-vdW-DF2 single point on a slab, with a search for lower electronic states, 4 runs (64 to 72 atoms): 22 to 714 s each on 16 vCPUs (AMD EPYC, Intel Xeon).", "r²SCAN+rVV10 single point on a slab, with a search for lower electronic states, 2 runs (64 to 72 atoms): 210 to 254 s each on 16 vCPUs (AMD EPYC).", "optB88-vdW single point on a slab, with a search for lower electronic states, 2 runs (64 to 72 atoms): 73 to 107 s each on 16 vCPUs (Intel Xeon).", "RPBE single point on a slab, with a search for lower electronic states, 2 runs (64 to 72 atoms): 50 to 78 s each on 16 vCPUs (AMD EPYC).", "rev-vdW-DF2 force constants of an adsorbate by finite differences in the DFT code, 2 runs (72 atoms): 300 to 1,144 s each on 16 vCPUs (AMD EPYC, Intel Xeon)."]}